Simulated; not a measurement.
{"material": "amorphous Ta₈₈Ba₁₂ oxide", "family": "optical oxide films and glasses", "design": {"base": "Ta", "second": "Ba", "second_percent": 12, "third": null, "third_percent": 0, "fourth": null, "fourth_percent": 0}, "nominal_atomic_percent": {"Ba": 3.61, "O": 69.88, "Ta": 26.51}, "method": "One cell of this glass, which learned potentials quenched from the melt and DFT then relaxed. One cell's values scatter about the glass's. Springs kept the hot anions from pairing. So fast a quench leaves more disorder than a real glass has, and the composition may really crystallise or unmix. VASP then calculated the cells in r²SCAN+rVV10 at one k-point, without spin. A cell counts as relaxed if no force is over 0.15 eV/Å. A learned potential proposes how the ions follow a strain or a field, and directions in which it slides are pinned. That can leave one cell's modulus a fifth too high. The moduli are Voigt's averages, an upper bound. Neighbours are counted within 1.32 times the cation's usual distance to its three nearest anions, and their means are over the cations. The mean bond length averages each kind of bond's median. The formation energy is from the elements' crystals and molecules, whose runs had their own cutoff and k-meshes, with no correction. The electrons' responses are plain r²SCAN's. The spectrum is of independent electrons on a finer mesh, with the empty bands raised by HSE06's shift. Tauc's line is fitted where α is 30,000 to 200,000 per cm, and no gap is given where it ends well below the cells' lowest transitions. The index is at 633 nm, from ε∞ in a finite field, with that spectrum's dispersion.", "check_against_measurements": {"summary": "Against measurements on dense films and bulk glasses of oxides and oxynitrides, this method's mean error, and its root-mean-square error in a change, were: density 1% low and 5% (45 cases); Young's modulus 18% low and 21% (29 cases); index 1% high and 3% (34 cases); dielectric constant κ 3% low and 37% (76 cases); Tauc gap 13% low and 23% (31 cases, and 1 with no value). Over amorphous materials of all sorts, they were 1% high and 2% for 50 bond lengths, and 1% high and 13% for 53 coordination numbers. No formation energy or thermal conductivity was compared.", "properties": {"density": {"bar": "met", "least_change_taken_as_resolved": "12%"}, "Young's modulus": {"bar": "missed, with an error in a change of 21% (23% among films), against a bar of 11% and 64% for predicting no change", "least_change_taken_as_resolved": "26%"}, "refractive index": {"bar": "missed, with an error in a change of 4.1% among films, against a bar of 3.5% and 19% for predicting no change", "least_change_taken_as_resolved": "7%"}, "dielectric constant κ": {"bar": "missed, with an error in a change of 37% (45% among films), against a bar of 15% and 90% for predicting no change", "least_change_taken_as_resolved": "57%"}, "Tauc gap": {"bar": "missed, with an error in a change of 23%, against a bar of 9% and 39% for predicting no change", "least_change_taken_as_resolved": "26%"}, "mean bond length": {"bar": "missed, with an error in a change of 2.7% among films, against a bar of 2% and 22% for predicting no change", "least_change_taken_as_resolved": "4%"}, "mean coordination number": {"bar": "missed, with an error in a change of 13% (15% among films), against a bar of 10% and 69% for predicting no change", "least_change_taken_as_resolved": "17%"}}}, "atoms_in_the_cell": {"Ba": 3, "O": 68, "Ta": 26}, "density_g_per_cm3": 7.275, "youngs_modulus_gpa": 76.14, "mean_coordination": 6.0, "mean_bond_length_angstrom": 2.092, "formation_energy_ev_per_atom": -3.066, "static_dielectric_constant": 16.654, "refractive_index": 2.029, "tauc_gap_ev": 4.726, "bulk_modulus_gpa": 60.071, "shear_modulus_gpa": 29.54, "electronic_dielectric_constant": 3.958, "hse06_gap_between_levels_at_gamma_ev": 4.709, "failures": [], "structure_from_the_learned_potential": {"cubic_cell_side_angstrom": 11.316, "positions_angstrom": {"Ba": [[9.825, 6.851, 1.875], [3.245, 8.549, 6.506], [4.639, 0.04, 1.157]], "O": [[9.448, 0.393, 2.052], [9.112, 5.915, 8.895], [11.07, 0.476, 4.369], [3.948, 2.548, 2.301], [4.967, 6.263, 1.233], [4.486, 1.852, 4.818], [8.365, 10.171, 8.778], [1.896, 3.084, 0.497], [5.404, 3.784, 6.958], [7.09, 7.198, 2.207], [9.47, 2.745, 3.529], [2.317, 7.325, 1.346], [2.18, 8.757, 3.898], [1.065, 6.955, 7.082], [10.985, 9.432, 2.644], [2.937, 8.094, 9.877], [2.413, 5.978, 5.098], [10.328, 8.412, 8.212], [11.107, 1.233, 0.447], [8.397, 8.595, 5.768], [8.257, 2.802, 8.849], [1.41, 11.165, 2.291], [7.116, 7.06, 7.579], [1.511, 3.214, 9.082], [6.348, 1.336, 2.524], [11.179, 4.853, 0.756], [6.999, 9.677, 1.017], [5.121, 2.242, 9.49], [9.868, 2.709, 6.065], [6.786, 4.637, 9.368], [8.766, 3.141, 0.472], [2.796, 3.503, 6.504], [9.65, 9.704, 0.223], [8.128, 5.766, 11.12], [4.79, 4.675, 4.336], [3.517, 11.144, 9.974], [7.005, 2.849, 4.835], [8.626, 0.692, 10.384], [0.101, 4.294, 4.749], [6.175, 10.981, 10.249], [8.013, 4.801, 6.556], [1.933, 2.401, 4.189], [4.193, 6.27, 7.162], [0.393, 6.807, 3.779], [5.476, 6.942, 10.246], [10.493, 1.454, 8.571], [5.043, 9.86, 7.884], [11.249, 9.392, 5.48], [0.915, 1.921, 6.428], [3.821, 0.966, 7.398], [2.753, 5.36, 10.759], [4.195, 7.094, 3.518], [0.909, 10.024, 11.108], [10.557, 3.844, 9.739], [9.39, 11.21, 6.791], [10.038, 6.71, 6.146], [2.336, 11.184, 5.125], [2.339, 5.001, 2.623], [8.729, 5.474, 4.226], [1.568, 9.931, 8.128], [0.515, 6.223, 9.809], [6.524, 6.702, 4.738], [6.79, 1.102, 7.841], [6.385, 4.283, 2.527], [0.275, 2.616, 2.549], [7.591, 8.211, 10.389], [4.575, 8.721, 0.689], [11.192, 4.763, 7.332]], "Ta": [[8.727, 0.762, 8.435], [10.898, 6.575, 8.276], [7.995, 10.245, 10.688], [9.83, 9.397, 6.642], [0.999, 4.417, 10.714], [4.0, 4.86, 6.084], [8.022, 6.621, 5.843], [2.965, 1.582, 5.856], [0.444, 5.95, 5.479], [11.255, 2.305, 4.595], [2.191, 3.209, 2.353], [8.754, 4.193, 10.218], [6.285, 3.003, 8.365], [5.052, 0.104, 8.725], [0.162, 2.929, 7.893], [7.188, 6.577, 9.359], [11.02, 10.681, 1.189], [5.742, 5.988, 3.076], [3.582, 6.915, 11.275], [9.926, 2.108, 1.615], [8.588, 3.746, 5.039], [2.187, 9.818, 9.778], [0.994, 10.323, 3.955], [6.277, 7.96, 0.642], [2.338, 6.957, 3.234], [5.633, 2.689, 3.424]]}}, "structure_relaxed_by_dft": {"cubic_cell_side_angstrom": 11.23, "positions_angstrom": {"Ba": [[9.718, 6.97, 1.854], [3.268, 8.554, 6.445], [4.534, 11.142, 1.359]], "O": [[9.488, 0.573, 1.977], [9.026, 5.936, 8.852], [10.995, 0.478, 4.34], [4.039, 2.48, 2.286], [4.873, 6.167, 1.206], [4.563, 1.817, 4.851], [8.097, 10.041, 8.782], [1.976, 3.042, 0.466], [5.491, 3.841, 6.815], [6.992, 7.112, 2.236], [9.519, 2.839, 3.424], [2.219, 7.257, 1.281], [2.239, 8.748, 3.776], [1.129, 6.899, 7.149], [10.923, 9.418, 2.6], [2.761, 8.032, 9.766], [2.381, 5.924, 5.067], [10.326, 8.407, 8.238], [11.08, 1.346, 0.3], [8.347, 8.555, 5.544], [8.18, 2.72, 8.76], [1.427, 11.139, 2.184], [7.077, 7.067, 7.491], [1.452, 3.128, 8.992], [6.375, 1.198, 2.603], [10.802, 4.243, 0.698], [6.854, 9.541, 1.091], [5.011, 2.298, 9.37], [9.854, 2.654, 6.049], [6.762, 4.586, 9.268], [8.481, 3.032, 0.412], [2.865, 3.477, 6.564], [9.504, 9.589, 0.335], [8.001, 5.744, 11.051], [4.679, 4.559, 4.231], [3.415, 11.168, 10.057], [7.112, 2.904, 4.805], [8.646, 0.633, 10.312], [11.222, 4.312, 4.754], [6.104, 11.065, 10.377], [8.141, 4.838, 6.497], [2.034, 2.489, 4.204], [4.18, 6.265, 7.11], [0.388, 6.805, 3.785], [5.356, 6.828, 10.129], [10.41, 1.347, 8.435], [4.876, 9.71, 8.15], [0.09, 9.282, 5.4], [0.978, 1.913, 6.361], [3.823, 0.884, 7.377], [2.638, 5.267, 10.601], [4.142, 7.037, 3.494], [0.75, 10.031, 10.872], [10.403, 3.747, 9.515], [9.341, 10.933, 6.795], [10.015, 6.867, 6.198], [2.387, 11.138, 5.021], [2.315, 4.983, 2.551], [8.735, 5.59, 4.161], [1.601, 10.022, 7.98], [0.36, 6.08, 9.947], [6.373, 6.541, 4.757], [6.684, 1.021, 7.807], [6.396, 4.202, 2.487], [0.434, 2.536, 2.537], [7.445, 8.154, 10.347], [4.456, 8.603, 0.61], [11.107, 4.788, 7.272]], "Ta": [[8.609, 0.648, 8.377], [10.829, 6.552, 8.321], [7.867, 10.162, 10.706], [9.865, 9.166, 6.513], [0.949, 4.196, 10.553], [3.997, 4.845, 6.033], [7.947, 6.638, 5.737], [3.008, 1.566, 5.854], [0.467, 5.948, 5.522], [0.053, 2.294, 4.52], [2.301, 3.174, 2.322], [8.635, 4.147, 10.153], [6.243, 2.956, 8.246], [4.961, 0.127, 8.84], [0.034, 2.865, 7.769], [7.106, 6.541, 9.263], [10.895, 10.719, 1.138], [5.651, 5.873, 3.031], [3.468, 6.838, 11.09], [9.979, 2.34, 1.456], [8.699, 3.81, 4.968], [2.127, 9.825, 9.658], [1.027, 10.267, 3.858], [6.156, 7.816, 0.647], [2.29, 6.915, 3.168], [5.707, 2.613, 3.441]]}}, "run_times": ["melt and quench on the learned potential PET-MAD-S 1.6 (with VASP's single points, to correct its pressure), 6 runs (97 to 99 atoms): 5,496 to 9,521 s each on 4 vCPUs (AMD EPYC, Intel Xeon).", "r²SCAN+rVV10 relaxation in VASP, 6 runs (97 to 99 atoms): 676 to 3,163 s each on 16 vCPUs (AMD EPYC, Intel Xeon).", "r²SCAN response to a field in VASP, 4 runs (97 to 99 atoms): 1,337 to 3,499 s each on 16 vCPUs (AMD EPYC, Intel Xeon).", "r²SCAN+rVV10 force constants in VASP, 4 runs (97 to 99 atoms): 675 to 1,229 s each on 16 vCPUs (AMD EPYC, Intel Xeon).", "r²SCAN+rVV10 elastic constants in VASP, 6 runs (97 to 99 atoms): 897 to 1,403 s each on 16 vCPUs (AMD EPYC, Intel Xeon).", "HSE06 levels in VASP, 4 runs (97 to 99 atoms): 279 to 482 s each on 16 vCPUs (AMD EPYC, Intel Xeon).", "r²SCAN optical spectrum in VASP, 4 runs (97 to 99 atoms): 706 to 987 s each on 16 vCPUs (AMD EPYC)."]}